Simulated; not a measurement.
{"film": "amorphous In–Ga–Zn oxide (In:Ga:Zn = 10:1:1)", "defect": "one added H", "method": "Plane-wave PAW DFT in VASP 6.6.1, with the potentials In_d, Ga_d_GW, Zn, O and H, at 450 eV, in a periodic amorphous cell of about 72 metal atoms, made self-consistent at the one k-point (¼, ¼, ¼). Each run begins with a rough one in PBEsol, which in a charged cell gives a BRMIX warning, as it starts from neutral atoms. Every run is a single point at a structure that r²SCAN relaxed in our DFT code, in a cell that a learned potential had quenched. A defect's structure is a minimum from a search about one site. It needn't be the lowest there, nor its charge the stable one. The cell has one defect for about 100 O, and a uniform background cancels any charge. Its O are matched to the perfect film's by the least movement, which also names any vacant site, and a distance from the defect is from the nearest of that site and its H. r²SCAN and LAK are meta-GGAs, and HSE06 is a screened hybrid. A quadrupole coupling, as NMR sees it, is C_Q = eQV_zz/h, where V_zz is the largest principal value in size of the electric field gradient at the nucleus, with the atoms at rest and no spin. η is that tensor's asymmetry, from 0 to 1, and near 1 the sign of C_Q means little. Q is 2.85783 for ²H, −25.58 for ¹⁷O, 772 for ¹¹⁵In, 107 for ⁷¹Ga and 122 for ⁶⁷Zn, in mb (Pyykkö, Mol. Phys. 116, 1328, 2018), the last good to 8%. The cores are frozen, so their polarisation is left out. The atoms described are any H, any hydroxyl's O, the nearest metal to any H on metal and, where electrons are trapped, the nearby metal or pair of metals whose spheres gain most s electrons in r²SCAN. Beside an H, those must also match the metals that hold the electrons in our DFT code. If that leaves no O or no metal, the most changed one is added, which is that within 4 Å whose 1s level the defect moves most, up or down. In, Ga and Zn count as bonded to O within 2.65, 2.35 and 2.5 Å, and to H within 2.45, 2.2 and 2.25, and H to O within 1.3.", "film's_making": "The film is modelled by 7 cubic, periodic and stoichiometric cells of 177 atoms, with no surface and no hydrogen of their own. A learned potential cooled each from a melt, at 30 K/ps from 1,900 to 700 K, at no pressure. Most compositions were cooled more slowly, but those like this one then tend to crystallise. 1 more of this film's cells was dropped for beginning to crystallise. r²SCAN relaxed the cells to zero pressure, though a cube keeps a shear stress of about 1 GPa, and aged them: it put a vacancy (neutral, and +2) or a proton at each O, or a hydride beside each metal atom, relaxed, undid that and relaxed again, and kept any form that was over 0.04 eV lower with no O–O or metal–metal bond. A wider search can still find lower ones. A sputtered or ALD film isn't made so, and its structure may differ.", "known_errors": "Against PySCF's r²SCAN with all electrons in 11 small molecules, the gradients at In, Ga and Zn were on average 10 to 12% too small with the usual potentials, and 2 to 4% with semicore ones, which free the next s and p shells. With either they were about 4% too small at O, and 3% too large at H. In four cells of amorphous InGaZnO₄, semicore potentials raised In's by 10%, Ga's by 9% and Zn's by 4%. No value here is corrected for that. In five defects' cells with the usual potentials, a cutoff of 600 eV or four k-points moved an element's in r²SCAN by under 1% on average. No larger cell was tried, and no second code has repeated a film.", "lab_check": "Against seven measured couplings of Zn, Ga and O in crystalline oxides and hydroxides, r²SCAN's median miss was 20%, which misses our bar of 15%, LAK's 20% and HSE06's 18%. r²SCAN's were 20 to 26% too small at three Ga, 43% at the one Zn, and up to 17% too large at three O. With semicore potentials, which we tried afterwards, its median miss was 18%. We found none at In or H, or in a film.", "series": "Quadrupole couplings: added H atoms in amorphous In–Ga–Zn oxide (In:Ga:Zn = 10:1:1)", "cell": {"name": "cell 3, site 87", "atoms_with_no_defect": "In60 Ga6 Zn6 O105", "side_Å": 13.24, "film's_density_g/cm³": 6.57}, "charge": "−1", "hydrogen_is": "H on metal", "atoms_within_4_Å_of_the_defect_or_described_below,_by_their_numbers_in_this_cell,_xyz_in_Å": "H 177: 0.00 0.00 0.00; In 15: -1.70 -0.21 -0.62; In 54: 0.96 -0.64 1.81; O 164: -0.17 2.73 0.22; O 88: -1.26 -2.44 -0.34; O 84: 2.46 0.71 1.09; O 90: 1.73 -2.14 0.48; O 132: -0.11 0.93 2.66; O 100: -0.91 -0.66 -2.64; In 27: 0.96 0.14 -2.73; In 9: 1.75 2.36 -0.23; O 99: 2.45 0.96 -1.59; In 37: 0.64 -2.82 -1.25; O 87: -2.97 -0.31 1.15; O 151: -0.79 -1.81 2.57; O 112: -0.12 2.10 -2.59; O 104: -2.77 1.63 -1.12; In 16: 3.32 -0.69 -0.30; O 96: 2.16 -1.67 -2.14; Zn 68: -1.17 2.84 1.86; Ga 64: -1.36 -3.15 1.40; In 46: -2.04 0.04 3.11; O 122: -3.41 -1.04 -1.60; In 22: -1.52 3.48 -1.15", "about_this_form": ["This form came from a search for H on metal, which usually isn't the lowest at this charge: in r²SCAN a hydroxyl beside a metal–metal bond is often lower."], "nuclei": [{"nucleus": "²H of atom 177", "is": "an H on metal", "neighbours_(and_how_many_O_each_metal_has)": "In at 1.82 Å (5 O), In at 2.15 Å (5 O); nearest O at 2.75 and 2.76 Å", "C_Q_MHz": {"r²SCAN": 0.051, "LAK": 0.053, "HSE06": 0.052}, "η": {"r²SCAN": 0.29, "LAK": 0.3, "HSE06": 0.31}}, {"nucleus": "¹⁷O of atom 88", "is": "the most changed O within 4 Å", "neighbours_(and_how_many_O_each_metal_has)": "Ga at 1.88 Å (4 O), In at 2.14 Å (5 O), In at 2.19 Å (6 O), In at 2.28 Å (5 O)", "from_the_defect_Å": 2.76, "in_the_perfect_film": "Ga at 1.86 Å (4 O), In at 2.16 Å (7 O), In at 2.20 Å (6 O), In at 2.37 Å (5 O)", "moved_from_there_Å": 0.16, "in_the_perfect_film_in_r²SCAN": {"C_Q_MHz": -3.01, "η": 0.76}, "C_Q_MHz": {"r²SCAN": 2.59, "LAK": 2.53, "HSE06": 2.63}, "η": {"r²SCAN": 0.84, "LAK": 0.84, "HSE06": 0.83}}, {"nucleus": "¹¹⁵In of atom 15", "is": "the nearest metal to an H on metal", "neighbours": "O at 2.14, 2.19, 2.19, 2.21 and 2.28 Å; H at 1.82 Å; nearest metal Ga at 3.12 Å", "from_the_defect_Å": 1.82, "in_the_perfect_film": "O at 2.02, 2.11, 2.11, 2.18 and 2.37 Å; nearest metal Ga at 3.14 Å", "moved_from_there_Å": 0.11, "in_the_perfect_film_in_r²SCAN": {"C_Q_MHz": -335, "η": 0.15}, "C_Q_MHz": {"r²SCAN": -243, "LAK": -242, "HSE06": -253}, "η": {"r²SCAN": 0.45, "LAK": 0.45, "HSE06": 0.46}}], "other_atoms_within_4_Å": {"columns": "the atom (and its neighbours), its distance from the defect in Å, C_Q in MHz in the perfect film in r²SCAN, the same here in r²SCAN, LAK and HSE06, and η here in r²SCAN", "rows": ["In 54 (5 O and 1 H, was 6 O) 2.15 -258 176 175 185 0.75", "O 164 (In2Zn) 2.75 3.61 4.59 4.20 4.85 0.70", "O 84 (In4) 2.78 -1.61 -1.77 -1.63 -1.91 0.52", "O 90 (In4) 2.79 -2.24 -2.03 -1.90 -2.18 0.12", "O 132 (In3Zn) 2.81 4.00 3.25 3.02 3.43 0.58", "O 100 (In4) 2.87 3.34 -1.73 -1.64 -1.81 0.20", "In 27 (5 O, was 6 O) 2.90 300 -297 -296 -314 0.78", "In 9 (5 O) 2.95 161 145 144 153 0.86", "O 99 (In4) 3.07 -2.61 -1.83 -1.69 -1.93 0.80", "In 37 (5 O, was 6 O) 3.15 112 108 107 112 0.64", "O 87 (In4) 3.20 2.22 2.17 2.03 2.27 0.67", "O 151 (In3Ga) 3.24 -2.19 2.04 1.92 2.11 0.58", "O 112 (In3Zn) 3.34 3.10 3.46 3.32 3.60 0.60", "O 104 (In3Ga) 3.40 0.57 -0.78 -0.70 -0.82 0.79", "In 16 (6 O) 3.40 -155 162 159 171 0.89", "O 96 (In3Ga) 3.47 3.86 2.90 2.81 2.94 0.73", "Zn 68 (5 O) 3.59 17.3 21.6 22.2 22.2 0.69", "Ga 64 (4 O) 3.70 8.4 -9.9 -9.9 -10.3 0.21", "In 46 (6 O) 3.72 83 -166 -165 -175 0.09", "O 122 (In3Ga) 3.91 2.51 -2.74 -2.69 -2.79 0.41", "In 22 (6 O) 3.97 -199 -209 -209 -221 0.63"]}, "run_times": ["r²SCAN ground state, with core levels and field gradients, in VASP, 2 runs (177 to 178 atoms): 698 to 922 s each on 16 vCPUs (AMD EPYC, Intel Xeon).", "LAK ground state, with core levels and field gradients, in VASP (178 atoms): 937 s on 16 vCPUs (AMD EPYC).", "HSE06 ground state, with core levels and field gradients, in VASP (178 atoms): 3,310 s on 16 vCPUs (AMD EPYC)."]}